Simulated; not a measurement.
{"material": "amorphous Si₀.₆Zr₀.₄O₂ on GaAs", "family": "amorphous insulators on silicon, germanium and other cubic channels", "design": {"channel": "GaAs", "host": "Si", "guest": "Zr", "share": 0.4, "nitrogen": 0}, "what": "one cell of amorphous Si₀.₆Zr₀.₄O₂", "formula": "Zr14O70Si21", "method": "Quenched from the melt with the learned potential PET-MAD, which also gave the vibrations, and relaxed with its cell in r²SCAN (our DFT code). The gap with vibrations is from one snapshot, so its difference from the gap at rest is noisy. A gap is at Γ. It passes over one filled level for every 20 anions, and up to as many empty ones that are spread over fewer than ten atoms. The optical permittivity is from r²SCAN in VASP.", "check_against_measurements": {"summary": "This method failed its check, against internal photoemission from one group on 12 channels and photoemission from seven groups on silicon. Between channels, a change in the insulator's conduction edge over the channel's valence edge was 0.68 eV off (root mean square), where 0.5 was allowed and predicting no change gives 0.70. A change of insulator was 0.69 eV off for electrons, against 0.64, and 0.87 for holes, against 0.92. Without silica, both were about twice as far off as predicting no change. Against internal photoemission, the conduction edges of insulators other than silica lay 0.5 eV too low on silicon, on average, and 0.5 eV too high on germanium. Barriers for holes were 0.7 eV too high on average, and Al₂O₃'s and HfO₂'s on silicon 0.9 to 2.3 eV too high. Nine of the alloy channels weren't compared, SiGe among them. The channel's gap, which the barrier for electrons subtracts, is unchecked, as are the density, the permittivity and the bonds.", "properties": {}}, "caveats": ["By our own rule, a cell is partly crystallised if its cations' strongest Bragg peak is over half a perfect crystal's. Glassy ones have 0.15 to 0.4 of it, and some lie between.", "The hybrid's gaps of these glasses can miss those of real films by about 2 eV either way. Silica's is 9.9 eV against a measured 8.9 (Afanas'ev and Stesmans, 2000)."], "quench_ps": 13.8, "partly_crystallised": false, "density_g_cm3": 3.339, "optical_permittivity_zz": 2.945, "gap_ev": {"r2scan": 5.011, "hse06": 6.027, "dielectric_dependent_pbe0": 7.702, "dielectric_dependent_pbe0_with_vibrations": 7.296}, "cations": {"Si": {"anions_around": 4.0, "median_bond_angstrom": 1.622}, "Zr": {"anions_around": 6.286, "median_bond_angstrom": 2.127}}, "largest_force_left_ev_angstrom": 0.032, "structure_from_learned_potential": {"lattice_angstrom": [[11.36, 0.0, 0.0], [0.0, 11.36, 0.0], [0.0, 0.0, 11.36]], "sites_fractional": [["O", 0.4514, 0.8418, 0.1757], ["Si", 0.3786, 0.9526, 0.1272], ["Si", 0.4303, 0.7027, 0.1508], ["O", 0.8707, 0.2731, 0.4026], ["Si", 0.0896, 0.2311, 0.7473], ["O", 0.234, 0.0636, 0.5593], ["O", 0.6362, 0.6209, 0.8629], ["Si", 0.5756, 0.3003, 0.6184], ["O", 0.9707, 0.738, 0.5867], ["O", 0.7788, 0.4104, 0.9051], ["Si", 0.9972, 0.7195, 0.8819], ["O", 0.0504, 0.1372, 0.8466], ["O", 0.4043, 0.6245, 0.5087], ["Si", 0.5955, 0.6994, 0.3662], ["O", 0.2342, 0.2564, 0.7522], ["O", 0.2567, 0.7983, 0.4497], ["O", 0.7901, 0.5261, 0.7107], ["O", 0.9058, 0.7317, 0.3678], ["O", 0.6022, 0.1592, 0.6504], ["Si", 0.803, 0.8253, 0.3449], ["O", 0.4509, 0.4199, 0.1197], ["O", 0.393, 0.0571, 0.2234], ["Si", 0.2162, 0.3545, 0.3508], ["O", 0.8333, 0.9469, 0.2784], ["O", 0.8373, 0.1733, 0.9339], ["O", 0.4337, 0.9775, 0.9993], ["O", 0.9809, 0.9515, 0.5208], ["Zr", 0.0807, 0.8835, 0.1125], ["O", 0.7629, 0.8382, 0.4857], ["O", 0.7247, 0.9749, 0.0806], ["O", 0.6879, 0.7702, 0.2798], ["Zr", 0.8838, 0.8903, 0.68], ["Zr", 0.9006, 0.1178, 0.5062], ["Zr", 0.8218, 0.6629, 0.5395], ["O", 0.7972, 0.9598, 0.8612], ["O", 0.8356, 0.1563, 0.1927], ["O", 0.5414, 0.796, 0.4586], ["O", 0.8746, 0.3921, 0.2061], ["Zr", 0.3221, 0.3115, 0.0891], ["O", 0.3023, 0.4612, 0.3452], ["Si", 0.4983, 0.1154, 0.3018], ["O", 0.6443, 0.2863, 0.0907], ["O", 0.225, 0.7142, 0.6647], ["O", 0.0627, 0.3631, 0.8001], ["O", 0.6073, 0.0724, 0.9028], ["O", 0.745, 0.0731, 0.4675], ["Zr", 0.9796, 0.2603, 0.2542], ["Si", 0.207, 0.3842, 0.8213], ["O", 0.4025, 0.0905, 0.7925], ["O", 0.9927, 0.8388, 0.8044], ["Zr", 0.6144, 0.9605, 0.5227], ["Si", 0.7623, 0.6387, 0.8029], ["O", 0.625, 0.0643, 0.2601], ["O", 0.9964, 0.2504, 0.0614], ["Zr", 0.8089, 0.3159, 0.0479], ["Zr", 0.7587, 0.4142, 0.3883], ["O", 0.9045, 0.5127, 0.4685], ["Si", 0.4604, 0.0899, 0.9187], ["O", 0.0581, 0.1404, 0.3923], ["O", 0.8146, 0.2807, 0.7103], ["Zr", 0.7415, 0.1156, 0.7637], ["Zr", 0.0756, 0.8111, 0.4446], ["O", 0.4565, 0.7384, 0.7759], ["O", 0.1892, 0.2927, 0.2227], ["O", 0.4372, 0.289, 0.5979], ["Zr", 0.3022, 0.6394, 0.3679], ["Si", 0.1541, 0.1608, 0.4982], ["O", 0.7663, 0.7386, 0.6993], ["O", 0.6122, 0.3755, 0.7367], ["Si", 0.7522, 0.3948, 0.7657], ["O", 0.6808, 0.6002, 0.4325], ["O", 0.4698, 0.6742, 0.0162], ["Si", 0.9741, 0.1387, 0.9694], ["Si", 0.7532, 0.0402, 0.2029], ["O", 0.0726, 0.8692, 0.2818], ["Si", 0.1618, 0.5957, 0.7048], ["Si", 0.6861, 0.9512, 0.9474], ["Si", 0.049, 0.5157, 0.4658], ["O", 0.6393, 0.4307, 0.2656], ["O", 0.2984, 0.6693, 0.1878], ["O", 0.8638, 0.6646, 0.8973], ["O", 0.2423, 0.9324, 0.1018], ["Si", 0.5584, 0.351, 0.1839], ["O", 0.9989, 0.0206, 0.0418], ["O", 0.2402, 0.3818, 0.9586], ["Zr", 0.3867, 0.7666, 0.6069], ["O", 0.6108, 0.8345, 0.9308], ["O", 0.0622, 0.2086, 0.6059], ["O", 0.8912, 0.0724, 0.6804], ["O", 0.0699, 0.6197, 0.8108], ["Si", 0.534, 0.7191, 0.8927], ["O", 0.2472, 0.2574, 0.4498], ["O", 0.4961, 0.6465, 0.274], ["O", 0.4518, 0.9415, 0.6097], ["O", 0.1142, 0.6238, 0.3995], ["O", 0.655, 0.3504, 0.5098], ["O", 0.0462, 0.7458, 0.0119], ["O", 0.2559, 0.5004, 0.7591], ["Zr", 0.3946, 0.1162, 0.6205], ["O", 0.4137, 0.1998, 0.9973], ["O", 0.4836, 0.2533, 0.2616], ["O", 0.4882, 0.0891, 0.4403], ["O", 0.0799, 0.3973, 0.3857], ["O", 0.0994, 0.5172, 0.5982], ["O", 0.6993, 0.9581, 0.6727]]}, "structure_after_r2scan": {"lattice_angstrom": [[11.482, 0.042, -0.035], [0.042, 11.73, -0.162], [-0.035, -0.162, 11.033]], "sites_fractional": [["O", 0.4457, 0.8451, 0.181], ["Si", 0.3783, 0.9538, 0.1286], ["Si", 0.4308, 0.7101, 0.148], ["O", 0.8734, 0.268, 0.4126], ["Si", 0.0897, 0.2339, 0.7495], ["O", 0.2376, 0.0713, 0.5508], ["O", 0.6396, 0.6269, 0.8629], ["Si", 0.575, 0.3001, 0.6225], ["O", 0.9705, 0.7372, 0.5823], ["O", 0.7748, 0.4116, 0.9165], ["Si", 0.9967, 0.72, 0.8795], ["O", 0.0506, 0.1433, 0.848], ["O", 0.4045, 0.6286, 0.4991], ["Si", 0.5974, 0.701, 0.3624], ["O", 0.2327, 0.2581, 0.7521], ["O", 0.2516, 0.7915, 0.4471], ["O", 0.7897, 0.5208, 0.7154], ["O", 0.9022, 0.7339, 0.3597], ["O", 0.6012, 0.1654, 0.6601], ["Si", 0.8017, 0.8277, 0.343], ["O", 0.4532, 0.4132, 0.1231], ["O", 0.396, 0.0585, 0.2256], ["Si", 0.2125, 0.3555, 0.3509], ["O", 0.8311, 0.9485, 0.2844], ["O", 0.8362, 0.172, 0.9362], ["O", 0.4349, 0.9763, 0.9985], ["O", 0.9802, 0.9458, 0.5188], ["Zr", 0.0818, 0.8899, 0.1073], ["O", 0.7646, 0.8393, 0.4892], ["O", 0.7301, 0.9712, 0.0812], ["O", 0.6855, 0.7763, 0.2781], ["Zr", 0.8762, 0.8909, 0.6796], ["Zr", 0.8998, 0.1072, 0.5009], ["Zr", 0.8235, 0.665, 0.5321], ["O", 0.801, 0.9622, 0.8594], ["O", 0.8387, 0.1516, 0.1983], ["O", 0.542, 0.7938, 0.4605], ["O", 0.8686, 0.3832, 0.2172], ["Zr", 0.3253, 0.3085, 0.0924], ["O", 0.2957, 0.4595, 0.338], ["Si", 0.502, 0.1178, 0.3019], ["O", 0.6427, 0.2788, 0.0935], ["O", 0.2344, 0.7056, 0.6679], ["O", 0.063, 0.3638, 0.8015], ["O", 0.6088, 0.0684, 0.9051], ["O", 0.7427, 0.0683, 0.4724], ["Zr", 0.9812, 0.257, 0.2587], ["Si", 0.206, 0.3847, 0.8224], ["O", 0.4029, 0.0913, 0.7932], ["O", 0.9863, 0.8352, 0.8029], ["Zr", 0.6103, 0.9563, 0.5224], ["Si", 0.7651, 0.6371, 0.8024], ["O", 0.6271, 0.07, 0.2566], ["O", 0.9935, 0.2498, 0.0662], ["Zr", 0.8042, 0.3125, 0.0541], ["Zr", 0.7638, 0.4059, 0.3936], ["O", 0.9052, 0.5157, 0.4645], ["Si", 0.4635, 0.0867, 0.9217], ["O", 0.0599, 0.1391, 0.3865], ["O", 0.8082, 0.2804, 0.7189], ["Zr", 0.7419, 0.1186, 0.7649], ["Zr", 0.072, 0.8075, 0.4412], ["O", 0.4642, 0.7423, 0.7665], ["O", 0.1902, 0.285, 0.2227], ["O", 0.4383, 0.2861, 0.5973], ["Zr", 0.2967, 0.6346, 0.3608], ["Si", 0.1534, 0.1649, 0.4965], ["O", 0.7683, 0.7339, 0.6981], ["O", 0.6096, 0.3811, 0.7414], ["Si", 0.7487, 0.3959, 0.7719], ["O", 0.6818, 0.6056, 0.4274], ["O", 0.4709, 0.6858, 0.0096], ["Si", 0.9725, 0.14, 0.9712], ["Si", 0.7561, 0.0409, 0.2053], ["O", 0.0676, 0.8703, 0.2786], ["Si", 0.167, 0.5941, 0.7049], ["Si", 0.689, 0.951, 0.9439], ["Si", 0.048, 0.5185, 0.4592], ["O", 0.6392, 0.4235, 0.2735], ["O", 0.301, 0.6724, 0.1814], ["O", 0.867, 0.6649, 0.8984], ["O", 0.243, 0.9356, 0.1024], ["Si", 0.5583, 0.3455, 0.1891], ["O", 0.0002, 0.0253, 0.0409], ["O", 0.2414, 0.3801, 0.9631], ["Zr", 0.3866, 0.7692, 0.6002], ["O", 0.6156, 0.8376, 0.9254], ["O", 0.0585, 0.2034, 0.6066], ["O", 0.887, 0.0695, 0.6787], ["O", 0.0712, 0.6225, 0.8079], ["Si", 0.5397, 0.7251, 0.8874], ["O", 0.2377, 0.2679, 0.4578], ["O", 0.5008, 0.6505, 0.2647], ["O", 0.449, 0.944, 0.6046], ["O", 0.1093, 0.6222, 0.3903], ["O", 0.6564, 0.3453, 0.5131], ["O", 0.0494, 0.7497, 0.0121], ["O", 0.2536, 0.4971, 0.7622], ["Zr", 0.3969, 0.1185, 0.6176], ["O", 0.4184, 0.1951, 0.0038], ["O", 0.4844, 0.2517, 0.2671], ["O", 0.4937, 0.0901, 0.4431], ["O", 0.0762, 0.3994, 0.379], ["O", 0.1045, 0.5192, 0.5926], ["O", 0.6929, 0.9592, 0.6756]]}, "run_times": ["r²SCAN and HSE06 on the channel's crystal in our DFT code (8 atoms): 46 s on 16 vCPUs (Intel Xeon).", "melt, quench and vibrations of the glass with PET-MAD, 6 runs (105 atoms): 914 to 1,838 s each on 4 vCPUs (AMD EPYC, Intel Xeon).", "r²SCAN relaxation of the glass in our DFT code, 6 runs (105 atoms): 167 to 313 s each on 16 vCPUs (AMD EPYC).", "levels of the glass in our DFT code, once with HSE06 and twice with dielectric-dependent PBE0, 6 runs (105 atoms): 193 to 270 s each on 16 vCPUs (AMD EPYC).", "melt and quench of the insulator on the channel with PET-MAD, 10 runs (235 atoms): 821 to 1,258 s each on 16 vCPUs (AMD EPYC).", "r²SCAN relaxation of the stack in our DFT code, 10 runs (235 atoms): 200 to 615 s each on 16 vCPUs (AMD EPYC, Intel Xeon)."]}